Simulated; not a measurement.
{"formula": "Cs3KNa2As2", "space_group": "P3m1", "property": "relaxed structure and formation energy", "method": {"name": "r²SCAN+rVV10", "program": "dft"}, "notes": ["A learned potential took the relaxation's first steps, and DFT finished it. No distortion of lower symmetry was looked for, except any that an order of spins or orbitals brings, so the crystal may be unstable against one.", "The hull is built from a list of measured and predicted phases of these elements, in the same method. Most of those were relaxed by a learned potential and then loosely by DFT, which in a few left the potential's cell as it was.", "A label such as Cs1 counts that element's sites, in the structure's order.", "The formation energy is relative to bcc Cs, bcc K, bcc Na and grey As.", "Our list of phases has no other structure of this formula, so none was compared."], "caution": "Some of these results are doubtful; see the notes after them.", "values": {"formation_energy_eV_per_atom": -0.487, "energy_above_hull_meV_per_atom": 12, "cohesive_energy_eV_per_atom": 1.94, "band_gap_eV": 0.61, "gap_is_direct": false, "least_direct_gap_eV": 0.68, "density_g_per_cm3": 3.51, "volume_Å3_per_atom": 37.43, "magnetic_order": "none", "dimensions_of_bonding": 3, "is_polar": true, "nearest_neighbours_Å": {"Na–As": 3.11, "K–Na": 3.53, "Cs–Na": 3.65, "Cs–As": 3.66}, "neighbours": {"Cs1": "3 Na at 3.65 Å, 4 As (3 at 3.66 and 1 at 3.78 Å), 3 K at 3.73 Å and 1 Cs at 3.87 Å", "Cs2": "4 As (3 at 3.67 and 1 at 4.25 Å), 3 Na at 3.68 Å and 4 Cs (3 at 3.83 and 1 at 3.87 Å)", "Cs3": "4 As (3 at 3.71 and 1 at 4.18 Å), 1 K at 3.73 Å, 3 Na at 3.73 Å and 3 Cs at 3.83 Å", "K": "3 Na at 3.53 Å, 4 As (3 at 3.55 and 1 at 4.00 Å) and 4 Cs at 3.73 Å", "Na1": "3 As at 3.11 Å and 6 Cs (3 at 3.65 and 3 at 3.68 Å) [NaAs₃ trigonal plane]", "Na2": "3 As at 3.11 Å and 3 K at 3.53 Å", "As1": "3 Na at 3.11 Å, 3 K at 3.55 Å and 5 Cs (3 at 3.71, 1 at 3.78 and 1 at 4.25 Å)", "As2": "3 Na at 3.11 Å, 7 Cs (3 at 3.66, 3 at 3.67 and 1 at 4.18 Å) and 1 K at 4.00 Å"}, "lowest_mixture_of_other_formulas": [{"formula": "Cs2NaAs", "space_group": "P6_3/mmc", "share_of_atoms": 0.75, "formation_energy_eV_per_atom": -0.493, "structure_is_by_analogy": true}, {"formula": "K2NaAs", "space_group": "P6_3/mmc", "share_of_atoms": 0.25, "formation_energy_eV_per_atom": -0.517, "structure_is_from": "the Materials Project"}], "energy_above_that_mixture_meV_per_atom": 12}, "structure": {"cell": {"a": 5.389, "c": 11.906}, "sites": [["Cs", "1a", 0, 0, 0], ["Cs", "1a", 0, 0, 0.3254], ["Cs", "1b", "1/3", "2/3", 0.5134], ["K", "1b", "1/3", "2/3", 0.8265], ["Na", "1c", "2/3", "1/3", 0.1601], ["Na", "1c", "2/3", "1/3", 0.6862], ["As", "1a", 0, 0, 0.6826], ["As", "1b", "1/3", "2/3", 0.1621]], "relaxed_in": "r²SCAN+rVV10", "before_relaxation": {"source": "a calculated one from the Open Quantum Materials Database", "space_group": "P3m1", "cell": {"a": 5.381, "c": 12.76}, "sites": [["Cs", "1a", 0, 0, 0], ["Cs", "1a", 0, 0, 0.3176], ["Cs", "1b", "1/3", "2/3", 0.5144], ["K", "1b", "1/3", "2/3", 0.8074], ["Na", "1c", "2/3", "1/3", 0.162], ["Na", "1c", "2/3", "1/3", 0.6815], ["As", "1a", 0, 0, 0.6798], ["As", "1b", "1/3", "2/3", 0.1652]]}}, "notes_on_the_results": {"notes": ["With a gap as narrow as this crystal's, r²SCAN+rVV10 can put the wrong valley lowest, as it does in Ge.", "Through its 3 As, each Na shares corners with 6 Na (Na–As–Na 120°). That count leaves out Cs and K.", "The strongest bonds, judged by their lengths, form a three-dimensional network, which would be layers without the Cs–As bonds of 4.18 Å or more.", "No moments survive from a start with parallel spins.", "The band gap is indirect, from H to Γ. The least direct gap lies at Γ.", "At its size, the gap in r²SCAN+rVV10 is typically 20 to 40% too narrow, by our tests, and can be under half the real one."], "on_the_method": {"known_error": "On compounds with a large volume per atom in our tests, it missed measured formation enthalpies by 0.06 eV per atom and volumes by 1.7% on average. Its competing phases and elements may have used any of our builds. Put on one zero, their energies agreed within 0.13 meV per atom in nine of ten, but about one magnetic run in fifty ended in another state."}}, "run_times": {"relaxation_and_ground_state": ["The learned potential PET-MAD, first guess at the structure, which DFT may not use (8 atoms): 10 s on 4 vCPUs (AMD EPYC).", "r²SCAN+rVV10 single point (8 atoms, 36 k-points, spin-polarised): 22 s on 4 vCPUs (Intel Xeon).", "r²SCAN+rVV10 relaxation, 2 runs (8 atoms): 11 s (196 k-points, 2 steps) and 12 s (81 k-points, 8 steps) on 16 vCPUs (Intel Xeon).", "r²SCAN+rVV10 single point with band energies (8 atoms, 72 k-points, bands at 69 k-points): 12 s on 16 vCPUs (Intel Xeon).", "r²SCAN+rVV10 single point with band energies (8 atoms, 72 k-points, bands at 19 k-points): 14 s on 4 vCPUs (Intel Xeon).", "Together these used 12 vCPU-minutes."]}}